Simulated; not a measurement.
{"formula": "HfB2O5", "space_group": "P2_1/c", "property": "the elastic constants, and the bulk, shear and Young's moduli", "method": {"name": "small strains, starting from the crystal as relaxed in BEEF-vdW", "program": "VASP 6.6.1", "run_in": "BEEF-vdW", "as_run": ["VASP strained the relaxed crystal, in BEEF-vdW."], "in_general": "The cell is strained slightly along each independent direction, its atoms are relaxed, and the elastic constants are read from the stresses, in the ground state's own method and magnetic order. The moduli are Hill's means for a dense polycrystal at 0 K. They say how a perfect crystal gives at first, and nothing of when it yields or breaks. Our DFT code, VASP or ABINIT gives the forces and stresses, and our own scripts fit the constants to them. Outside our DFT code they also relax the atoms, and they correct VASP's stress for its cutoff."}, "notes": ["VASP strained the relaxed crystal, in BEEF-vdW."], "structure": {"cell": {"a": 4.425, "b": 6.967, "c": 9.048, "beta": 90.67}, "sites": [["Hf", "4e", 0.001, 0.1123, 0.1705], ["B", "4e", 0.4662, 0.0867, 0.6668], ["B", "4e", 0.4718, 0.7296, 0.5762], ["O", "4e", 0.2126, 0.5895, 0.8203], ["O", "4e", 0.2302, 0.5981, 0.532], ["O", "4e", 0.3064, 0.1549, 0.8085], ["O", "4e", 0.3297, 0.6043, 0.1504], ["O", "4e", 0.3489, 0.2219, 0.5553]], "relaxed_in": "BEEF-vdW", "starting_structure": "a calculated one from the Materials Project"}, "values": {"bulk_modulus_in_GPa": 218, "shear_modulus_in_GPa": 134, "Young's_modulus_in_GPa": 334}, "notes_on_the_results": {"notes": ["Elastic constants in GPa (atoms relaxed under strains of about 1%, x along a and y in the plane of a and b): C₁₁ = 386, C₁₂ = 131, C₁₃ = 98.1, C₂₂ = 427, C₂₃ = 146, C₃₃ = 423, C₄₄ = 146, C₅₅ = 125, C₆₆ = 120, C₁₅ = −25.5, C₂₅ = −0.7, C₃₅ = −24.3, C₄₆ = −9.1.", "A polycrystal, by Hill's mean: bulk modulus 218 GPa, shear modulus 134 GPa, Young's modulus 334 GPa, Poisson's ratio 0.25."]}, "run_times": {"this_calculation": ["The learned potential PET-OMat, finite-difference Hessian to precondition DFT's relaxation, 9 runs (32 atoms): 14 to 25 s each on 4 vCPUs (AMD EPYC), summing to 3.0 min.", "VASP, BEEF-vdW relaxation in a fixed cell for the elastic constants, 9 runs (32 atoms, 72 k-points): from 6.0 min (2 steps) to 18 min (3 steps) on 32 vCPUs (AMD EPYC), summing to 1.7 h.", "Together these used 53 vCPU-hours."]}}